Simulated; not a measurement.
{"formula": "AgB3O5", "space_group": "Pna2_1", "property": "relaxed structure and formation energy", "method": {"name": "r²SCAN", "program": "dft", "known_error": "On oxides and halides in our tests, it missed measured formation enthalpies by 0.07 eV per atom and volumes by 1% on average. Its competing phases and elements may have used any of our builds. Put on one zero, their energies agreed within 0.13 meV per atom in nine of ten, but about one magnetic run in fifty ended in another state."}, "notes": ["A learned potential took the relaxation's first steps, and DFT finished it. No distortion of lower symmetry was looked for, except any that an order of spins or orbitals brings, so the crystal may be unstable against one.", "The hull is built from a list of measured and predicted phases of these elements, in the same method. Most of those were relaxed by a learned potential and then loosely by DFT, which in a few left the potential's cell as it was.", "In our tests the cohesive energies of 22 transition metals missed by 0.4 eV per atom on average, and a compound carries its elements' errors in proportion.", "A label such as B1 counts that element's sites, in the structure's order.", "A crystal with this formula and space group has been made, but this one began from another, predicted structure, and needn't have the same arrangement of atoms.", "The formation energy is relative to fcc Ag, α-rhombohedral B and O₂ molecules.", "r²SCAN puts Cu's and Ag's filled d levels too high, so such a compound's gap is typically 0.8 to 1.5 eV too narrow, and can close."], "structure": {"cell": {"a": 9.129, "b": 7.917, "c": 5.105}, "sites": [["Ag", "4a", 0.0533, 0.0542, 0], ["B", "4a", 0.0143, 0.6437, 0.1378], ["B", "4a", 0.1804, 0.4266, 0.9623], ["B", "4a", 0.1773, 0.7199, 0.7818], ["O", "4a", 0.0783, 0.4909, 0.1567], ["O", "4a", 0.0703, 0.764, 0.965], ["O", "4a", 0.1028, 0.3078, 0.7856], ["O", "4a", 0.1997, 0.8376, 0.5914], ["O", "4a", 0.2428, 0.5662, 0.7997]], "relaxed_in": "r²SCAN", "before_relaxation": {"source": "a guess, made by putting other elements into another crystal's structure, and relaxing or resizing it with learned potentials", "space_group": "Pna2_1", "cell": {"a": 9.009, "b": 7.907, "c": 5.213}, "sites": [["Ag", "4a", 0.0522, 0.0482, 0], ["B", "4a", 0.0176, 0.643, 0.1587], ["B", "4a", 0.1791, 0.4198, 0.9834], ["B", "4a", 0.1811, 0.7127, 0.804], ["O", "4a", 0.0761, 0.4868, 0.1724], ["O", "4a", 0.0766, 0.7615, 0.9883], ["O", "4a", 0.0981, 0.3043, 0.8076], ["O", "4a", 0.2028, 0.826, 0.6111], ["O", "4a", 0.2459, 0.5579, 0.8255]]}}, "values": {"formation_energy_eV_per_atom": -2.19, "energy_above_hull_meV_per_atom": 0, "cohesive_energy_eV_per_atom": 6.15, "band_gap_eV": 3.17, "gap_is_direct": true, "least_direct_gap_eV": 3.17, "density_g_per_cm3": 3.97, "volume_Å3_per_atom": 10.25, "magnetic_order": "none", "dimensions_of_bonding": 3, "is_polar": true, "nearest_neighbours_Å": {"B–O": 1.35, "Ag–O": 2.31}, "neighbours": {"Ag": "6 O (4 at 2.31 to 2.51 and 2 at 3.00 to 3.01 Å) and 2 Ag at 2.86 Å [2 more O at 3.16 to 3.22 Å]", "B1 and B3": "3 O at 1.35 to 1.40 Å", "B2": "4 O at 1.45 to 1.50 Å", "O1": "2 B at 1.35 and 1.45 Å (123° apart)", "O2": "2 B at 1.40 Å (121° apart) and 2 Ag at 2.31 and 3.00 Å", "O3, O4 and O5": "2 B at 1.36 to 1.50 Å (122 to 140° apart) and 1 Ag at 2.33 to 2.51 Å"}, "shortest_distances_of_other_pairs_Å": {"Ag–B": 3.09}, "lowest_mixture_of_other_formulas": [{"formula": "Ag2B8O13", "space_group": "P2_1/c", "share_of_atoms": 0.73, "formation_energy_eV_per_atom": -2.262, "structure_is_from": "the Materials Project"}, {"formula": "Ag3B5O9", "space_group": "P2_12_12_1", "share_of_atoms": 0.27, "formation_energy_eV_per_atom": -1.956, "structure_is_from": "the Materials Project"}], "energy_above_that_mixture_meV_per_atom": -10}, "notes_on_the_results": {"notes": ["Through its 6 O, Ag shares edges with 2 Ag and 2 B, and corners with 8 B. Through its 3 O, B1 shares corners with 3 Ag and 3 B (B–O–B 121 to 123°). Through its 4 O, B2 shares corners with 4 Ag and 4 B (B–O–B 122 to 140°). Through its 3 O, B3 shares edges with 2 Ag, and corners with 1 Ag and 3 B (B–O–B 121 to 140°).", "Another structure of this formula, one from the Materials Project in space group Pna2_1 too but with its atoms arranged differently, lies 7 meV per atom above the crystal.", "The relaxed crystal is itself among the listed phases, one built by analogy with a form of LiB₃O₅.", "No moments survive from a start with parallel spins.", "The band gap is direct, at Γ."]}, "run_times": {"relaxation_and_ground_state": ["The learned potential PET-MAD, first guess at the structure, which DFT may not use (36 atoms): 13 s on 4 vCPUs (Intel Xeon).", "r²SCAN single point (36 atoms, 24 k-points, spin-polarised): 39 s on 4 vCPUs (AMD EPYC).", "r²SCAN single point (36 atoms, 108 k-points): 9 s on 16 vCPUs (AMD EPYC).", "r²SCAN relaxation (36 atoms, 24 k-points, 7 steps): 15 s on 16 vCPUs (AMD EPYC).", "r²SCAN single point with band energies (36 atoms, 24 k-points, bands at 54 k-points): 22 s on 16 vCPUs (AMD EPYC).", "r²SCAN single point with band energies (36 atoms, 24 k-points, bands at 4 k-points): 19 s on 4 vCPUs (AMD EPYC).", "Together these used 17 vCPU-minutes."]}}